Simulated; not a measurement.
{"formula": "Nb2NiIr5", "space_group": "Amm2", "property": "electric field gradients and quadrupole couplings", "method": {"name": "r²SCAN", "program": "our DFT code", "known_error": "These runs use's own PAW data, which differ from the ground state's."}, "notes": ["The gradients are for atoms at rest. Vzz is the tensor's principal value of largest size. A coupling is the size of eQVzz/h, for the isotope's tabulated quadrupole moment Q (Stone, IAEA, INDC(NDS)-0833, 2021). A site's number counts its element's sites in the structure's order.", "Spin–orbit coupling is left out, which can move the gradients at and beside Ir. In our tests it moved some heavy elements' by next to nothing, and Bi's in Bi₂Se₃ by over half."], "caution": "Some of these results are doubtful; see the notes after them.", "values": {"sites": {"Nb1": {"Vzz_1e21_V_per_m2": -5.52, "asymmetry": 0.9, "isotope": "93Nb", "quadrupole_coupling_size_MHz": 42.7, "highest_NQR_line_MHz": 6.63}, "Nb2": {"Vzz_1e21_V_per_m2": 2.78, "asymmetry": 0.61, "isotope": "93Nb", "quadrupole_coupling_size_MHz": 21.5, "highest_NQR_line_MHz": 3.47}, "Ni": {"Vzz_1e21_V_per_m2": 0.34, "asymmetry": 0.55, "isotope": "61Ni", "quadrupole_coupling_size_MHz": 1.32, "highest_NQR_line_MHz": 0.692}, "Ir1": {"Vzz_1e21_V_per_m2": -9.15, "asymmetry": 0.62, "Vzz_axis": "along a", "isotope": "191Ir", "quadrupole_coupling_size_MHz": 180, "highest_NQR_line_MHz": 95.9}, "Ir2": {"Vzz_1e21_V_per_m2": 13.2, "asymmetry": 0.91, "Vzz_axis": "at 76° to its shortest bond (to Ir)", "isotope": "191Ir", "quadrupole_coupling_size_MHz": 261, "highest_NQR_line_MHz": 147}, "Ir3": {"Vzz_1e21_V_per_m2": 9.49, "asymmetry": 0.21, "Vzz_axis": "towards a neighbouring Nb", "isotope": "191Ir", "quadrupole_coupling_size_MHz": 187, "highest_NQR_line_MHz": 94.3}}}, "structure": {"cell": {"a": 4.409, "b": 5.527, "c": 9.497}, "sites": [["Nb", "2a", 0, 0, 0], ["Nb", "2b", 0.5, 0, 0.3322], ["Ni", "2a", 0, 0, 0.5001], ["Ir", "2b", 0.5, 0, 0.8274], ["Ir", "4d", 0, 0.2452, 0.7469], ["Ir", "4e", 0.5, 0.2406, 0.5797]], "relaxed_in": "r²SCAN", "starting_structure": "a calculated one from the Open Quantum Materials Database"}, "ground_state": {"method": "r²SCAN", "program": "our DFT code", "energy_above_hull_meV_per_atom": 25, "magnetic_order": "none"}, "notes_on_the_results": {"notes": ["By Löwdin's projections in our DFT code, Ir1's d orbitals hold 7.86 electrons, and dxy + dx²−y² − (dxz + dyz)/2 − dz² is +0.01, with z along the axis of Vzz; Ir2's d orbitals hold 7.90 electrons, and dxy + dx²−y² − (dxz + dyz)/2 − dz² is −0.06, with z along the axis of Vzz; Ir3's d orbitals hold 7.91 electrons, and dxy + dx²−y² − (dxz + dyz)/2 − dz² is 0.00, with z along the axis of Vzz. These counts move charge from anions to cations, so they compare only between sites with like neighbours, and to about 0.03 electron. A positive imbalance makes Vzz more positive, but uneven p orbitals, which aren't counted, often outweigh it.", "The gradient at Ir1, Ir2 and Ir3 is less sure than the known error says.", "The gradient at Ni is less sure than the known error says. In our repeats of gradients over 0.3 × 10²¹ V/m² that passed our other checks, our DFT code's and VASP's sizes differed by over a quarter at 17 of 48 sites of Ni, against 4% of the sites of most other elements.", "At Nb1, Nb2 and Ni, a coarser mesh of k-points may change the gradient by up to a quarter, or by 0.04 × 10²¹ V/m² where it is small.", "Where the asymmetry is near 1, Vzz's sign and axis say little."]}, "run_times": {"this_property": ["Our DFT code, r²SCAN single point with electric field gradients (8 atoms, 3,744 k-points): 4.6 min on 4 vCPUs (Intel Xeon).", "Our DFT code, r²SCAN single point with electric field gradients on a coarser k-mesh as a check (8 atoms, 1,728 k-points): 3.1 min on 4 vCPUs (Intel Xeon).", "Our DFT code, r²SCAN single point (8 atoms, 756 k-points): 57 s on 4 vCPUs (AMD EPYC).", "Together these used 35 vCPU-minutes."]}}